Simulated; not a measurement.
{"formula": "Ga3Ge", "space_group": "Fm-3m", "property": "orbital make-up of the electronic states", "method": {"name": "r²SCAN, with Löwdin's projections of the states", "program": "our DFT code", "known_error": "In our tests on 61 crystals, our DFT code and VASP agreed within 0.05 eV on a centre and 1 point on a share nine times in ten, but another choice of orbitals often changes a share by 10 to 60% of itself, and typically moves a centre by 0.1 eV, or by 0.3 for an early metal's d and 0.7 for a metal's p."}, "notes": ["Our DFT code projects the states on free atoms' orbitals, made orthogonal by Löwdin's method, and our own script averages over energy, so counts and shares are approximate.", "A shell's centre is the mean energy of the middle 80% of its filled states, over all its element's atoms, and its marks are the means around their 10% and 90% points. Its count includes its share of the bonds, so a formally empty shell has one too.", "Energies are from the Fermi level, and states are counted down to −17 eV. A shell may have gaps between its marks, so its centre is a mean and needn't be a level. Weight in a distant band can pull a mark far out, and the centre too.", "Densities of states are of both spins, and are converged to about 5%, except beside narrow peaks and in dips. Those at the Fermi level are averaged over about 0.1 eV, so beside a steep edge they take in its tail.", "The rest of the states lies in shells that aren't named, such as most elements' outer s, or in no orbital, as between the atoms."], "caution": "The crystal's structure or ground state is in some doubt; see the notes after the results.", "structure": {"cell": {"a": 6.646}, "sites": [["Ga", "4a", 0, 0, 0], ["Ga", "8c", 0.25, 0.25, 0.25], ["Ge", "4b", 0.5, 0.5, 0.5]], "relaxed_in": "r²SCAN", "starting_structure": "a calculated one from the Alexandria database"}, "values": {"filled_shells": {"Ga 4s": {"electrons_per_atom": 1.3, "centre_eV": -5.1, "lower_mark_eV": -9.9, "upper_mark_eV": -1.1}, "Ga 4p": {"electrons_per_atom": 1.7, "centre_eV": -4.7, "lower_mark_eV": -10.3, "upper_mark_eV": -0.7}, "Ge 4s": {"electrons_per_atom": 1.6, "centre_eV": -7.39, "lower_mark_eV": -11.1, "upper_mark_eV": -2.1}, "Ge 4p": {"electrons_per_atom": 2.3, "centre_eV": -3.73, "lower_mark_eV": -8.4, "upper_mark_eV": -0.7}}, "states_at_the_fermi_level_per_eV_per_atom": 0.43, "mean_states_per_eV_per_atom_in_ranges_from_the_fermi_level": {"−1.5 to 0 eV": 0.38, "−0.3 to 0 eV": 0.39, "0 to 0.3 eV": 0.41, "0 to 1.5 eV": 0.44}, "shares_at_the_fermi_level_percent": {"Ga 4p": 51, "Ge 4p": 21, "Ga 4s": 20, "Ge 4s": 5, "the rest": 3}, "states_at_the_fermi_level_per_eV_per_atom_of_its_element": {"Ga 4s": 0.12, "Ga 4p": 0.3, "Ge 4s": 0.08, "Ge 4p": 0.36}}, "ground_state": {"method": "r²SCAN", "program": "our DFT code", "energy_above_hull_meV_per_atom": 270, "magnetic_order": "none"}, "notes_on_the_results": {"notes": ["Within 1.5 eV of the Fermi level the density of states, per eV and atom and averaged over about 0.1 eV, is highest (0.49) at +1.40 eV. Within 1.5 eV of the Fermi level it is lowest (0.31) at −1.00 eV.", "The remaining notes are on the crystal's structure and ground state.", "Another structure of this formula, one from the Materials Project in space group Pm-3m, lies 22 meV per atom below the crystal."]}, "run_times": {"this_property": ["Our DFT code, r²SCAN single point with density of states (4 atoms, 9×9×9 k-mesh, 17×17×17 k-mesh for the density of states): 10 s on 4 vCPUs (AMD EPYC)."]}}